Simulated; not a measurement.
{"formula": "Ag6Zn7", "space_group": "R-3m", "property": "orbital make-up of the electronic states", "method": {"name": "r²SCAN, with Löwdin's projections of the states", "program": "our DFT code", "known_error": "In our tests on 61 crystals, our DFT code and VASP agreed within 0.05 eV on a centre and 1 point on a share nine times in ten, but another choice of orbitals often changes a share by 10 to 60% of itself, and typically moves a centre by 0.1 eV, or by 0.3 for an early metal's d and 0.7 for a metal's p."}, "notes": ["Our DFT code projects the states on free atoms' orbitals, made orthogonal by Löwdin's method, and our own script averages over energy, so counts and shares are approximate.", "A shell's centre is the mean energy of the middle 80% of its filled states, over all its element's atoms, and its marks are the means around their 10% and 90% points. Its count includes its share of the bonds, so a formally empty shell has one too.", "In our tests against measurement (in arXiv:1505.05245 and arXiv:2007.11150), r²SCAN put the d states of Zn and Cd 1.6 to 3.2 eV too high.", "Energies are from the Fermi level, and states are counted down to −12 eV, or −17 for Zn 3d. A shell may have gaps between its marks, so its centre is a mean and needn't be a level. Weight in a distant band can pull a mark far out, and the centre too.", "Densities of states are of both spins, and are converged to about 5%, except beside narrow peaks and in dips. Those at the Fermi level are averaged over about 0.1 eV, so beside a steep edge they take in its tail."], "caution": "Some of these results are doubtful; see the notes after them.", "values": {"filled_shells": {"Ag 4d": {"electrons_per_atom": 9.9, "centre_eV": -5.03, "lower_mark_eV": -6.3, "upper_mark_eV": -3.9}, "Zn 3d": {"electrons_per_atom": 10.0, "centre_eV": -7.88, "lower_mark_eV": -8.5, "upper_mark_eV": -7.2}}, "states_at_the_fermi_level_per_eV_per_atom": 0.22, "mean_states_per_eV_per_atom_in_ranges_from_the_fermi_level": {"−1.5 to 0 eV": 0.27, "−0.3 to 0 eV": 0.27, "0 to 0.3 eV": 0.18, "0 to 1.5 eV": 0.18}, "shares_at_the_fermi_level_percent": {"Ag 4d": 6, "Zn 3d": 1, "the rest": 93}, "states_at_the_fermi_level_per_eV_per_atom_of_its_element": {"Ag 4d": 0.03, "Zn 3d": 0.005}}, "structure": {"cell": {"a": 5.067, "c": 27.039}, "sites": [["Ag", "6c", 0, 0, 0.1668], ["Ag", "6c", 0, 0, 0.3456], ["Ag", "6c", 0, 0, 0.4507], ["Zn", "3a", 0, 0, 0], ["Zn", "18h", 0.1654, 0.8346, 0.7445]], "relaxed_in": "r²SCAN", "starting_structure": "a calculated one from the Alexandria database"}, "ground_state": {"method": "r²SCAN", "program": "our DFT code", "energy_above_hull_meV_per_atom": 0, "magnetic_order": "none"}, "notes_on_the_results": {"notes": ["Within 1.5 eV of the Fermi level the density of states, per eV and atom and averaged over about 0.1 eV, is highest (0.30) at −0.80 eV. Within 1.5 eV of the Fermi level it is lowest (0.13) at +0.90 eV.", "The rest of the states lies in shells that aren't named, such as most elements' outer s, or in no orbital, as between the atoms. At the Fermi level it is so large that the named shells are a poor description. Most metals' empty p shells aren't projected on, so their neighbours' counts and shares take in part of that weight."]}, "run_times": {"this_property": ["Our DFT code, r²SCAN single point with density of states (13 atoms, 8×8×8 k-mesh, 15×15×15 k-mesh for the density of states): 39 s on 16 vCPUs (AMD EPYC)."]}}